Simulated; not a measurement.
{"formula": "Rb4Fe2O5", "space_group": "C2/c", "property": "infrared spectrum", "method": {"name": "r²SCAN+U (U = 2.5 eV on Fe), from the harmonic vibrations at Γ and the Born charges, with those charges from Berry phases, and with the electronic permittivity in HSE06", "program": "dft", "known_error": "In our tests of r²SCAN on 200 measured infrared and Raman lines of 41 crystals, half of the frequencies were within 1.6% and nine in ten within 7%, soft ones worst, but no intensity was compared with a measurement; none of those tests was on a magnet."}, "notes": ["In our tests HSE06's electronic permittivity was 5% below the measured one in MnO, and 7 to 25% below PBEsol+U's in four oxides.", "By symmetry, the optical modes are 14Ag + 16Bg, seen in Raman spectra alone; and 16Au + 17Bu, seen in infrared spectra alone.", "Only a few kinds of bond are examined in naming a mode's motion, so it may also stretch others.", "The lines are at their harmonic, transverse frequencies. Stability away from Γ wasn't calculated. Intensities are areas, averaged over directions and for a mole of the formula as it's written. A relative one has the largest as 100, and is null where symmetry forbids the line. Brackets give the direction of the field that is absorbed. Only the main shares of the kinetic energy are given.", "The remaining notes are on the crystal's structure and ground state.", "In our tests on oxides, the gap in r²SCAN with a U missed measured ones by 0.5 eV on average, and was about as often too wide as too narrow.", "r²SCAN+U can choose the wrong magnetic order, or give one to a crystal that really has none."], "caution": "Some of these results are doubtful; see the notes after them.", "values": {"infrared_active_lines": 33, "strongest_line_cm-1": 657, "its_intensity_km_per_mol": 1076, "total_intensity_km_per_mol": 4581, "highest_polar_longitudinal_frequency_cm-1": 766, "lines": [{"frequency_cm-1": 32, "symmetry": "Bu (⊥ b)", "relative_intensity": 1, "raman_active": false, "kinetic_energy": "Rb 89%"}, {"frequency_cm-1": 44, "symmetry": "Bu (⊥ b)", "relative_intensity": 0, "raman_active": false, "kinetic_energy": "Rb 97%"}, {"frequency_cm-1": 54, "symmetry": "Bg", "relative_intensity": null, "raman_active": true, "kinetic_energy": "Rb 99%"}, {"frequency_cm-1": 59, "symmetry": "Au (∥ b)", "relative_intensity": 0, "raman_active": false, "kinetic_energy": "Rb 55%, Fe 24%, O 21%"}, {"frequency_cm-1": 65, "symmetry": "Ag", "relative_intensity": null, "raman_active": true, "kinetic_energy": "Rb 100%"}, {"frequency_cm-1": 68, "symmetry": "Bu (⊥ b)", "relative_intensity": 2, "raman_active": false, "kinetic_energy": "Rb 75%, O 17%"}, {"frequency_cm-1": 68, "symmetry": "Bg", "relative_intensity": null, "raman_active": true, "kinetic_energy": "Rb 64%, O 19%, Fe 18%"}, {"frequency_cm-1": 71, "symmetry": "Bg", "relative_intensity": null, "raman_active": true, "kinetic_energy": "Rb 99%"}, {"frequency_cm-1": 74, "symmetry": "Au (∥ b)", "relative_intensity": 0, "raman_active": false, "kinetic_energy": "Rb 88%"}, {"frequency_cm-1": 76, "symmetry": "Bg", "relative_intensity": null, "raman_active": true, "kinetic_energy": "Rb 88%"}, {"frequency_cm-1": 77, "symmetry": "Ag", "relative_intensity": null, "raman_active": true, "kinetic_energy": "Rb 97%"}, {"frequency_cm-1": 78, "symmetry": "Bu (⊥ b)", "relative_intensity": 0, "raman_active": false, "kinetic_energy": "Rb 75%, O 21%"}, {"frequency_cm-1": 78, "symmetry": "Bg", "relative_intensity": null, "raman_active": true, "kinetic_energy": "Rb 97%"}, {"frequency_cm-1": 89, "symmetry": "Bu (⊥ b)", "relative_intensity": 1, "raman_active": false, "kinetic_energy": "Rb 59%, O 38%"}, {"frequency_cm-1": 91, "symmetry": "Au (∥ b)", "relative_intensity": 5, "raman_active": false, "kinetic_energy": "Rb 75%"}, {"frequency_cm-1": 92, "symmetry": "Ag", "relative_intensity": null, "raman_active": true, "kinetic_energy": "Rb 93%"}, {"frequency_cm-1": 93, "symmetry": "Ag", "relative_intensity": null, "raman_active": true, "kinetic_energy": "Rb 98%"}, {"frequency_cm-1": 94, "symmetry": "Bg", "relative_intensity": null, "raman_active": true, "kinetic_energy": "Rb 92%"}, {"frequency_cm-1": 98, "symmetry": "Bu (⊥ b)", "relative_intensity": 2, "raman_active": false, "kinetic_energy": "Rb 48%, O 32%, Fe 20%"}, {"frequency_cm-1": 100, "symmetry": "Bu (⊥ b)", "relative_intensity": 9, "raman_active": false, "kinetic_energy": "Rb 48%, O 31%, Fe 22%"}, {"frequency_cm-1": 105, "symmetry": "Bg", "relative_intensity": null, "raman_active": true, "kinetic_energy": "Rb 90%"}, {"frequency_cm-1": 107, "symmetry": "Au (∥ b)", "relative_intensity": 4, "raman_active": false, "kinetic_energy": "Rb 50%, O 34%, Fe 16%"}, {"frequency_cm-1": 113, "symmetry": "Au (∥ b)", "relative_intensity": 4, "raman_active": false, "kinetic_energy": "Rb 55%, O 32%"}, {"frequency_cm-1": 128, "symmetry": "Bu (⊥ b)", "relative_intensity": 4, "raman_active": false, "kinetic_energy": "O 40%, Rb 34%, Fe 26%"}, {"frequency_cm-1": 129, "symmetry": "Bg", "relative_intensity": null, "raman_active": true, "kinetic_energy": "O 45%, Fe 28%, Rb 27%"}, {"frequency_cm-1": 133, "symmetry": "Ag", "relative_intensity": null, "raman_active": true, "kinetic_energy": "O 47%, Fe 40%"}, {"frequency_cm-1": 137, "symmetry": "Au (∥ b)", "relative_intensity": 1, "raman_active": false, "kinetic_energy": "Rb 94%"}, {"frequency_cm-1": 138, "symmetry": "Bu (⊥ b)", "relative_intensity": 19, "raman_active": false, "kinetic_energy": "Rb 41%, O 37%, Fe 22%"}, {"frequency_cm-1": 139, "symmetry": "Bg", "relative_intensity": null, "raman_active": true, "kinetic_energy": "Rb 38%, O 32%, Fe 29%"}, {"frequency_cm-1": 143, "symmetry": "Ag", "relative_intensity": null, "raman_active": true, "kinetic_energy": "Rb 89%"}, {"frequency_cm-1": 146, "symmetry": "Au (∥ b)", "relative_intensity": 9, "raman_active": false, "kinetic_energy": "O 84%"}, {"frequency_cm-1": 160, "symmetry": "Ag", "relative_intensity": null, "raman_active": true, "kinetic_energy": "O 80%"}, {"frequency_cm-1": 169, "symmetry": "Bg", "relative_intensity": null, "raman_active": true, "kinetic_energy": "O 69%, Fe 27%"}, {"frequency_cm-1": 188, "symmetry": "Bg", "relative_intensity": null, "raman_active": true, "kinetic_energy": "O 77%, Fe 22%"}, {"frequency_cm-1": 190, "symmetry": "Au (∥ b)", "relative_intensity": 0, "raman_active": false, "kinetic_energy": "O 99%"}, {"frequency_cm-1": 200, "symmetry": "Bu (⊥ b)", "relative_intensity": 6, "raman_active": false, "kinetic_energy": "O 51%, Fe 47%"}, {"frequency_cm-1": 222, "symmetry": "Ag", "relative_intensity": null, "raman_active": true, "kinetic_energy": "O 65%, Fe 35%"}, {"frequency_cm-1": 228, "symmetry": "Au (∥ b)", "relative_intensity": 0, "raman_active": false, "kinetic_energy": "O 58%, Fe 40%"}, {"frequency_cm-1": 228, "symmetry": "Bu (⊥ b)", "relative_intensity": 5, "raman_active": false, "kinetic_energy": "O 88%"}, {"frequency_cm-1": 237, "symmetry": "Ag", "relative_intensity": null, "raman_active": true, "kinetic_energy": "O 60%, Fe 40%"}, {"frequency_cm-1": 243, "symmetry": "Bg", "relative_intensity": null, "raman_active": true, "kinetic_energy": "O 93%"}, {"frequency_cm-1": 252, "symmetry": "Bu (⊥ b)", "relative_intensity": 4, "raman_active": false, "kinetic_energy": "O 92%"}, {"frequency_cm-1": 253, "symmetry": "Au (∥ b)", "relative_intensity": 0, "raman_active": false, "kinetic_energy": "O 54%, Fe 45%"}, {"frequency_cm-1": 263, "symmetry": "Bu (⊥ b)", "relative_intensity": 15, "raman_active": false, "kinetic_energy": "O 89%"}, {"frequency_cm-1": 269, "symmetry": "Ag", "relative_intensity": null, "raman_active": true, "kinetic_energy": "Fe 52%, O 47%"}, {"frequency_cm-1": 292, "symmetry": "Au (∥ b)", "relative_intensity": 17, "raman_active": false, "kinetic_energy": "O 68%, Fe 31%"}, {"frequency_cm-1": 298, "symmetry": "Bg", "relative_intensity": null, "raman_active": true, "kinetic_energy": "Fe 84%, O 15%"}, {"frequency_cm-1": 319, "symmetry": "Au (∥ b)", "relative_intensity": 1, "raman_active": false, "kinetic_energy": "O 66%, Fe 33%"}, {"frequency_cm-1": 369, "symmetry": "Ag", "relative_intensity": null, "raman_active": true, "kinetic_energy": "Fe 67%, O 33%"}, {"frequency_cm-1": 413, "symmetry": "Ag", "relative_intensity": null, "raman_active": true, "kinetic_energy": "O 87%", "motion": "stretches Fe–O"}, {"frequency_cm-1": 416, "symmetry": "Au (∥ b)", "relative_intensity": 0, "raman_active": false, "kinetic_energy": "O 89%", "motion": "stretches Fe–O"}, {"frequency_cm-1": 474, "symmetry": "Bu (⊥ b)", "relative_intensity": 84, "raman_active": false, "kinetic_energy": "O 77%, Fe 23%", "motion": "stretches Fe–O"}, {"frequency_cm-1": 504, "symmetry": "Bu (⊥ b)", "relative_intensity": 59, "raman_active": false, "kinetic_energy": "O 76%, Fe 24%", "motion": "stretches Fe–O"}, {"frequency_cm-1": 511, "symmetry": "Bg", "relative_intensity": null, "raman_active": true, "kinetic_energy": "O 75%, Fe 25%", "motion": "stretches Fe–O"}, {"frequency_cm-1": 512, "symmetry": "Bg", "relative_intensity": null, "raman_active": true, "kinetic_energy": "O 76%, Fe 24%", "motion": "stretches Fe–O"}, {"frequency_cm-1": 568, "symmetry": "Au (∥ b)", "relative_intensity": 6, "raman_active": false, "kinetic_energy": "O 90%", "motion": "stretches Fe–O"}, {"frequency_cm-1": 576, "symmetry": "Ag", "relative_intensity": null, "raman_active": true, "kinetic_energy": "O 88%", "motion": "stretches Fe–O"}, {"frequency_cm-1": 638, "symmetry": "Bu (⊥ b)", "relative_intensity": 32, "raman_active": false, "kinetic_energy": "O 78%, Fe 21%", "motion": "stretches Fe–O"}, {"frequency_cm-1": 653, "symmetry": "Bg", "relative_intensity": null, "raman_active": true, "kinetic_energy": "O 84%, Fe 16%", "motion": "stretches Fe–O"}, {"frequency_cm-1": 657, "symmetry": "Au (∥ b)", "relative_intensity": 100, "raman_active": false, "kinetic_energy": "O 76%, Fe 24%", "motion": "stretches Fe–O"}, {"frequency_cm-1": 700, "symmetry": "Ag", "relative_intensity": null, "raman_active": true, "kinetic_energy": "O 82%, Fe 18%", "motion": "stretches Fe–O"}, {"frequency_cm-1": 715, "symmetry": "Bu (⊥ b)", "relative_intensity": 26, "raman_active": false, "kinetic_energy": "O 96%", "motion": "stretches Fe–O"}, {"frequency_cm-1": 752, "symmetry": "Au (∥ b)", "relative_intensity": 11, "raman_active": false, "kinetic_energy": "O 93%", "motion": "stretches Fe–O"}]}, "structure": {"cell": {"a": 7.122, "b": 17.53, "c": 7.255, "beta": 104.42}, "sites": [["Rb", "4e", 0, 0.0216, 0.25], ["Rb", "4e", 0, 0.4632, 0.25], ["Rb", "8f", 0.1466, 0.3211, 0.6133], ["Fe", "8f", 0.1494, 0.1549, 0.9032], ["O", "4c", 0.25, 0.25, 0], ["O", "8f", 0.1284, 0.1481, 0.6324], ["O", "8f", 0.2172, 0.4228, 0.9578]], "relaxed_in": "r²SCAN+U (U = 2.5 eV on Fe)", "starting_structure": "a calculated one from the Materials Project"}, "ground_state": {"method": "r²SCAN+U", "program": "dft", "energy_above_hull_meV_per_atom": 0, "magnetic_order": "antiferromagnetic"}, "notes_on_the_results": {"notes": ["The second strongest line, at 474 cm⁻¹, is 84% as strong as the strongest, so a small error could make them change places.", "The Born charges, as means over directions and each element's atoms, are 1.22 for Rb, 2.27 for Fe and −1.89 for O. A line's dipole needn't follow from the mean Born charges, since their principal values run from 1.35 to 3.03 for Fe and from −3.48 to −0.88 for O.", "The remaining notes are on the crystal's structure and ground state.", "Learned potentials relaxed some other structures of this formula and put them higher, and DFT didn't calculate them, so one may still be lower."]}, "run_times": {"this_property": ["r²SCAN+U finite-difference Γ-point phonons with their ground state (22 atoms, 36 k-points, spin-polarised): 8.1 min on 16 vCPUs (AMD EPYC).", "r²SCAN+U single point with Berry-phase polarisation, 34 runs (22 atoms, 4×4×4 k-mesh, spin-polarised): 25 to 87 s each on 16 vCPUs, summing to 28 min.", "HSE06 single point (22 atoms, 12 k-points, spin-polarised): 44 s on 16 vCPUs (AMD EPYC).", "HSE06 DFPT permittivity and Born charges with their ground state (22 atoms, 12 k-points, further k-points of its own for the field's response, spin-polarised): 10 min on 32 vCPUs (Intel Xeon).", "Together these used 15 vCPU-hours."]}}